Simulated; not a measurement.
{"material": "Ni₃Ge on InAlAs₂(110)", "family": "metallic compounds on III–V and II–VI semiconductors", "design": {"semiconductor": "InAlAs2", "face": "(110)", "contact": "Ni3Ge"}, "name": "Ni₃Ge on InAlAs₂(110)", "semiconductor": "InAlAs2", "semiconductor_face": "(110)", "contact": "Ni3Ge", "contact_structure": "Cu₃Au type", "contact_space_group": "Pm-3m", "spin": "none, so any magnetic order is left out", "terminating_element": null, "segregated_element": null, "method": "Periodic cells of alternating semiconductor and contact, each with two interfaces and its own orientation of the contact, which takes the strain. The learned potential PET-MAD chose each cell's endings and arrangement. Our DFT code then relaxed all but the semiconductor's middle in r²SCAN (PAW, 480 eV). A barrier joins r²SCAN's Fermi level to the bulk's HSE06 band edges through the electrostatic potential in that middle, with spin–orbit coupling in the valence edge. It and the interface energy are means of the cell's two interfaces. The interface energy is against the bulk semiconductor and the strained contact, whose strain energy is the learned potential's, at the chemical potentials given, which are in the middle of any range that is left free, and against the pure element for any added atoms. That with no reservoir has each cell at the potentials that favour it least, of those that the two crystals allow with the difference between the two mixed elements held as given. A relaxation has settled once its forces are under 0.12 eV/Å and the next step promises under 0.03 eV, or once they are under 0.35 eV/Å and two steps have gained under 0.03 eV.", "check_against_measurements": {"summary": "This method failed its comparison with measurements on such contacts. Against 47 published barriers of cleanly laid contacts on III–V crystals, nearly all pure metals and two on an antimony-covered face, it was 0.30 eV off (root mean square), and 0.19 eV too low on average. The difference between two contacts on one crystal was 0.22 eV off, which is worse than the 0.17 eV of predicting none, though the difference between two semiconductors under one metal did beat that. These compounds, the ordered alloys and interface energies are unchecked. So these values are this method's, and aren't known to be a real contact's.", "properties": {}}, "notes": ["arsenic's chemical potential is against its layers as r²SCAN relaxed them, which lie much further apart than in grey arsenic", "every interface is clean and at 0 K; the search lets the outer 3 to 4 Å of each crystal mix, which for a reactive metal can take up most or all of the contact, as that may be only 11 Å thick", "the search is short and can miss the lowest arrangement, and the barriers have no image lowering or band bending", "the k-mesh is shifted to leave out the zone's centre, so states at a band's very edge aren't sampled; a negative barrier means that the Fermi level lies in the band, and its size is rough", "VASP supplied the band edges' small steps from the k-mesh to the true extrema, and the spin–orbit shift", "the two mixed elements' chemical potentials differ as the energies of formation of InAs and AlAs do, or as nearly as the contact allows", "InAlAs₂ is an ordered crystal, which stands for the alloy with equal parts"], "electron_barrier_eV": 0.49, "hole_barrier_eV": 0.87, "hse06_band_gap_eV": 1.36, "interface_energy_J_per_m2": 0.95, "interface_energy_with_no_reservoir_J_per_m2": 1.16, "values_are": "means over the cells", "cells_without_a_result": 0, "barrier_standard_error_eV": 0.1, "barrier_standard_error_is": "from the 0.14 eV by which such a contact's cells usually scatter", "chemical_potentials_against_the_elements_eV": {"In": -0.37, "Al": -0.85, "As": -0.37, "Ni": -0.16, "Ge": -0.49}, "cells": [{"contact_face": "(100)", "contact_strains_percent": [2.2, -3.8], "area_angstrom2": 73.6, "formula": "Al21As40Ge24In18Ni83", "electron_barrier_eV": 0.39, "hole_barrier_eV": 0.97, "interface_energy_J_per_m2": 0.91, "rough_electron_barriers_at_the_semiconductors_upper_and_lower_faces_from_the_field_in_its_middle_eV": [0.24, 0.55], "k_mesh": [4, 4, 1], "largest_force_eV_per_angstrom": 0.053, "relaxation_settled": true, "thickest_mixed_layer_angstrom": 0.5, "contact_atoms": 107, "contact_atoms_over_3.6_angstrom_from_the_semiconductors": 67, "structure_from_the_learned_potential": {"lattice_angstrom": [[4.156, 5.901, 0.0], [-8.311, 5.901, 0.0], [4.266, 0.404, 42.757]], "species": ["Ni", "Ni", "Ge", "Ni", "Ge", "Ni", "Ni", "Ge", "Ni", "Ge", "Ge", "Ge", "Ni", "Ni", "Ni", "Ni", "Ni", "Ni", "Ni", "Ni", "Ni", "Ni", "Al", "As", "As", "As", "Al", "Al", "As", "As", "In", "As", "As", "In", "In", "Al", "Al", "Al", "As", "As", "As", "As", "As", "As", "In", "In", "In", "Al", "As", "Al", "As", "Al", "As", "As", "As", "As", "In", "In", "In", "Al", "As", "Al", "As", "Al", "As", "As", "As", "As", "In", "In", "In", "Al", "As", "Al", "As", "Al", "As", "As", "As", "As", "In", "In", "In", "Al", "Al", "Al", "As", "As", "As", "As", "In", "As", "In", "As", "In", "Ni", "Al", "Al", "As", "Al", "As", "As", "Ni", "Ni", "Ni", "Ni", "Ni", "Ni", "Ni", "Ni", "Ni", "Ni", "Ni", "Ni", "Ge", "Ge", "Ge", "Ge", "Ge", "Ge", "Ni", "Ni", "Ni", "Ni", "Ni", "Ni", "Ni", "Ni", "Ni", "Ni", "Ni", "Ni", "Ni", "Ni", "Ni", "Ni", "Ni", "Ni", "Ge", "Ni", "Ge", "Ni", "Ge", "Ni", "Ge", "Ni", "Ge", "Ni", "Ge", "Ni", "Ni", "Ni", "Ni", "Ni", "Ni", "Ni", "Ni", "Ni", "Ni", "Ni", "Ni", "Ni", "Ge", "Ni", "Ge", "Ni", "Ge", "Ni", "Ge", "Ni", "Ge", "Ni", "Ge", "Ni", "Ni", "Ni", "Ni", "Ni", "Ni", "Ni", "Ni", "Ni", "Ni", "Ni", "Ni", "Ni"], "cartesian_positions_angstrom": [[-5.241, 9.404, -15.106], [-7.37, 6.437, -15.094], [-4.976, 6.972, -14.966], [-1.754, 2.407, -14.884], [0.674, 2.972, -14.95], [-2.551, 7.546, -14.882], [0.348, 5.468, -14.846], [-2.159, 4.968, -14.825], [-4.688, 4.486, -14.837], [-0.084, 7.92, -14.832], [-2.902, 9.947, -14.87], [2.756, 5.895, -14.85], [-0.688, 3.951, -13.241], [-3.612, 5.996, -13.238], [1.904, 4.192, -13.11], [-3.238, 3.436, -13.059], [-4.294, 8.524, -13.082], [-6.166, 5.852, -13.063], [-1.144, 6.504, -13.039], [-0.017, 1.362, -13.055], [1.483, 6.792, -13.009], [-1.721, 9.09, -12.947], [-4.086, 10.8, -12.142], [-6.32, 7.982, -12.012], [-1.5, 2.45, -11.739], [-2.866, 7.448, -11.642], [0.373, 5.216, -11.574], [-4.681, 4.801, -11.566], [-0.104, 7.889, -11.478], [-4.186, 10.505, -9.515], [-6.186, 8.786, -9.421], [0.111, 4.592, -9.228], [-4.24, 4.525, -9.188], [-2.214, 8.805, -9.252], [-2.04, 3.101, -9.198], [-4.147, 11.744, -7.346], [0.046, 5.942, -7.224], [-4.202, 5.932, -7.213], [-6.259, 7.244, -7.303], [2.122, 7.244, -7.28], [-2.088, 7.188, -7.238], [-4.156, 4.554, -5.194], [-4.156, 10.455, -5.194], [0.0, 4.554, -5.194], [-2.078, 8.852, -5.194], [2.078, 2.951, -5.194], [-2.078, 2.951, -5.194], [-4.156, 5.901, -3.117], [-2.078, 7.249, -3.117], [4.156, 5.901, -3.117], [-6.233, 7.249, -3.117], [0.0, 5.901, -3.117], [2.078, 7.249, -3.117], [-4.156, 4.554, -1.039], [-4.156, 10.455, -1.039], [0.0, 4.554, -1.039], [-2.078, 8.852, -1.039], [2.078, 2.951, -1.039], [-2.078, 2.951, -1.039], [-4.156, 5.901, 1.039], [-2.078, 7.249, 1.039], [4.156, 5.901, 1.039], [-6.233, 7.249, 1.039], [0.0, 5.901, 1.039], [2.078, 7.249, 1.039], [-4.156, 4.554, 3.117], [-4.156, 10.455, 3.117], [0.0, 4.554, 3.117], [-2.078, 8.852, 3.117], [-6.233, 8.852, 3.117], [-2.078, 2.951, 3.117], [-4.156, 5.901, 5.194], [-2.078, 7.249, 5.194], [4.156, 5.901, 5.194], [-6.233, 7.249, 5.194], [0.0, 5.901, 5.194], [2.078, 7.249, 5.194], [-0.006, 4.528, 7.257], [-4.129, 10.474, 7.274], [-4.182, 4.526, 7.289], [-6.204, 8.871, 7.252], [-2.094, 2.943, 7.266], [-2.1, 8.826, 7.282], [-0.037, 5.892, 9.291], [-4.085, 11.871, 9.298], [-4.209, 5.839, 9.372], [2.07, 7.182, 9.324], [-2.139, 7.173, 9.365], [-6.175, 7.317, 9.388], [-0.034, 4.52, 11.315], [-6.115, 9.077, 11.325], [-3.996, 10.62, 11.374], [-2.094, 2.873, 11.357], [-4.218, 4.436, 11.47], [-2.247, 8.601, 11.533], [-2.831, 4.598, 13.47], [-3.78, 11.572, 13.694], [-0.268, 4.965, 13.707], [-2.972, 6.939, 13.733], [-5.191, 4.094, 13.792], [1.788, 7.793, 13.836], [-5.937, 8.791, 13.951], [-1.356, 3.439, 15.288], [-0.962, 0.922, 15.317], [-2.02, 8.365, 15.335], [-6.916, 7.287, 15.334], [-1.696, 5.894, 15.328], [-4.424, 7.817, 15.32], [0.726, 6.376, 15.343], [-3.774, 2.958, 15.327], [-4.835, 10.278, 15.391], [1.024, 3.93, 15.405], [-6.578, 4.896, 15.419], [-4.13, 5.43, 15.447], [-0.655, 7.367, 17.084], [0.022, 2.435, 17.078], [2.1, 5.387, 17.101], [-3.424, 9.309, 17.11], [-2.727, 4.4, 17.109], [-5.519, 6.369, 17.133], [-2.376, 1.943, 17.162], [-0.346, 4.92, 17.16], [-5.148, 3.892, 17.175], [-5.844, 8.778, 17.17], [-7.961, 5.887, 17.18], [-3.066, 6.886, 17.188], [-2.037, 8.334, 18.935], [-3.767, 2.925, 18.929], [0.718, 6.372, 18.913], [-1.018, 0.957, 18.935], [-4.82, 10.293, 18.91], [-6.547, 4.89, 18.919], [-4.12, 5.383, 18.925], [-1.704, 5.878, 18.943], [-1.346, 3.414, 18.915], [1.071, 3.909, 18.892], [-6.907, 7.351, 18.926], [-4.468, 7.836, 18.943], [-0.655, 7.346, 20.709], [-5.159, 3.908, 20.713], [2.109, 5.381, 20.693], [-2.395, 1.943, 20.712], [-3.434, 9.318, 20.705], [-7.935, 5.868, 20.702], [-2.731, 4.396, 20.707], [-3.086, 6.858, 20.723], [0.031, 2.43, 20.7], [-0.303, 4.883, 20.7], [-5.513, 6.368, 20.706], [-5.864, 8.831, 20.704], [-2.047, 8.332, 22.484], [-3.767, 2.913, 22.503], [0.737, 6.353, 22.494], [-1.004, 0.952, 22.479], [-4.829, 10.306, 22.495], [-6.563, 4.899, 22.494], [-4.124, 5.38, 22.483], [-1.683, 5.86, 22.494], [-1.342, 3.404, 22.497], [1.07, 3.904, 22.484], [-6.906, 7.354, 22.497], [-4.488, 7.851, 22.499], [-0.637, 7.329, 24.258], [-5.172, 3.909, 24.243], [2.112, 5.378, 24.311], [-2.348, 1.901, 24.29], [-3.455, 9.33, 24.26], [-7.974, 5.894, 24.298], [-2.72, 4.384, 24.256], [-3.081, 6.854, 24.238], [0.034, 2.427, 24.314], [-0.27, 4.861, 24.299], [-5.526, 6.376, 24.258], [-5.897, 8.857, 24.298], [-2.049, 8.329, 25.979], [-3.758, 2.9, 25.987], [0.738, 6.349, 26.126], [-1.007, 0.957, 26.168], [-4.83, 10.303, 26.13], [-6.571, 4.901, 26.023], [-4.125, 5.379, 25.978], [-1.679, 5.858, 26.012], [-1.358, 3.417, 26.093], [1.066, 3.897, 26.18], [-6.888, 7.336, 26.099], [-4.487, 7.849, 25.998]]}, "structure_relaxed_in_r2scan": {"lattice_angstrom": [[4.156, 5.901, 0.0], [-8.311, 5.901, 0.0], [4.272, 0.414, 42.771]], "species": ["Ni", "Ni", "Ge", "Ni", "Ge", "Ni", "Ni", "Ge", "Ni", "Ge", "Ge", "Ge", "Ni", "Ni", "Ni", "Ni", "Ni", "Ni", "Ni", "Ni", "Ni", "Ni", "Al", "As", "As", "As", "Al", "Al", "As", "As", "In", "As", "As", "In", "In", "Al", "Al", "Al", "As", "As", "As", "As", "As", "As", "In", "In", "In", "Al", "As", "Al", "As", "Al", "As", "As", "As", "As", "In", "In", "In", "Al", "As", "Al", "As", "Al", "As", "As", "As", "As", "In", "In", "In", "Al", "As", "Al", "As", "Al", "As", "As", "As", "As", "In", "In", "In", "Al", "Al", "Al", "As", "As", "As", "As", "In", "As", "In", "As", "In", "Ni", "Al", "Al", "As", "Al", "As", "As", "Ni", "Ni", "Ni", "Ni", "Ni", "Ni", "Ni", "Ni", "Ni", "Ni", "Ni", "Ni", "Ge", "Ge", "Ge", "Ge", "Ge", "Ge", "Ni", "Ni", "Ni", "Ni", "Ni", "Ni", "Ni", "Ni", "Ni", "Ni", "Ni", "Ni", "Ni", "Ni", "Ni", "Ni", "Ni", "Ni", "Ge", "Ni", "Ge", "Ni", "Ge", "Ni", "Ge", "Ni", "Ge", "Ni", "Ge", "Ni", "Ni", "Ni", "Ni", "Ni", "Ni", "Ni", "Ni", "Ni", "Ni", "Ni", "Ni", "Ni", "Ge", "Ni", "Ge", "Ni", "Ge", "Ni", "Ge", "Ni", "Ge", "Ni", "Ge", "Ni", "Ni", "Ni", "Ni", "Ni", "Ni", "Ni", "Ni", "Ni", "Ni", "Ni", "Ni", "Ni"], "cartesian_positions_angstrom": [[-5.246, 9.401, -15.121], [-7.374, 6.431, -15.108], [-4.996, 6.98, -14.965], [-1.751, 2.397, -14.882], [0.69, 2.953, -14.951], [-2.558, 7.55, -14.884], [0.356, 5.458, -14.847], [-2.157, 4.965, -14.812], [-4.688, 4.486, -14.841], [-0.089, 7.92, -14.818], [-2.919, 9.959, -14.886], [2.77, 5.88, -14.879], [-0.664, 3.94, -13.23], [-3.626, 6.002, -13.236], [1.912, 4.186, -13.09], [-3.236, 3.44, -13.062], [-4.277, 8.54, -13.084], [-6.18, 5.836, -13.059], [-1.127, 6.49, -13.051], [-0.021, 1.353, -13.05], [1.503, 6.764, -13.017], [-1.713, 9.099, -12.97], [-4.118, 10.821, -12.146], [-6.308, 7.963, -12.03], [-1.525, 2.444, -11.755], [-2.811, 7.457, -11.668], [0.365, 5.232, -11.568], [-4.68, 4.794, -11.574], [-0.093, 7.872, -11.427], [-4.183, 10.502, -9.505], [-6.19, 8.789, -9.435], [0.096, 4.577, -9.224], [-4.249, 4.54, -9.182], [-2.2, 8.805, -9.261], [-2.063, 3.091, -9.218], [-4.152, 11.743, -7.348], [0.045, 5.943, -7.23], [-4.209, 5.945, -7.216], [-6.27, 7.257, -7.295], [2.12, 7.253, -7.272], [-2.088, 7.197, -7.23], [-4.156, 4.554, -5.194], [-4.156, 10.455, -5.194], [0.0, 4.554, -5.194], [-2.078, 8.852, -5.194], [2.078, 2.951, -5.194], [-2.078, 2.951, -5.194], [-4.156, 5.901, -3.117], [-2.078, 7.249, -3.117], [4.156, 5.901, -3.117], [-6.233, 7.249, -3.117], [0.0, 5.901, -3.117], [2.078, 7.249, -3.117], [-4.156, 4.554, -1.039], [-4.156, 10.455, -1.039], [0.0, 4.554, -1.039], [-2.078, 8.852, -1.039], [2.078, 2.951, -1.039], [-2.078, 2.951, -1.039], [-4.156, 5.901, 1.039], [-2.078, 7.249, 1.039], [4.156, 5.901, 1.039], [-6.233, 7.249, 1.039], [0.0, 5.901, 1.039], [2.078, 7.249, 1.039], [-4.156, 4.554, 3.117], [-4.156, 10.455, 3.117], [0.0, 4.554, 3.117], [-2.078, 8.852, 3.117], [-6.233, 8.852, 3.117], [-2.078, 2.951, 3.117], [-4.156, 5.901, 5.194], [-2.078, 7.249, 5.194], [4.156, 5.901, 5.194], [-6.233, 7.249, 5.194], [0.0, 5.901, 5.194], [2.078, 7.249, 5.194], [-0.009, 4.525, 7.247], [-4.131, 10.469, 7.263], [-4.192, 4.524, 7.276], [-6.208, 8.863, 7.27], [-2.101, 2.942, 7.275], [-2.105, 8.812, 7.298], [-0.051, 5.878, 9.301], [-4.092, 11.857, 9.303], [-4.229, 5.812, 9.387], [2.06, 7.168, 9.303], [-2.155, 7.157, 9.358], [-6.186, 7.31, 9.389], [-0.066, 4.504, 11.314], [-6.127, 9.086, 11.329], [-4.005, 10.628, 11.388], [-2.117, 2.84, 11.355], [-4.256, 4.383, 11.452], [-2.28, 8.585, 11.543], [-2.83, 4.599, 13.427], [-3.775, 11.578, 13.713], [-0.265, 4.951, 13.719], [-2.975, 6.94, 13.729], [-5.172, 4.143, 13.806], [1.805, 7.813, 13.846], [-5.94, 8.784, 13.938], [-1.353, 3.44, 15.298], [-0.967, 0.916, 15.312], [-2.007, 8.377, 15.286], [-6.924, 7.298, 15.317], [-1.688, 5.893, 15.316], [-4.422, 7.822, 15.303], [0.731, 6.388, 15.317], [-3.774, 2.97, 15.324], [-4.836, 10.273, 15.38], [1.033, 3.936, 15.397], [-6.57, 4.905, 15.417], [-4.108, 5.437, 15.448], [-0.654, 7.367, 17.058], [0.024, 2.438, 17.062], [2.103, 5.391, 17.087], [-3.414, 9.317, 17.086], [-2.722, 4.405, 17.105], [-5.516, 6.368, 17.113], [-2.376, 1.948, 17.167], [-0.34, 4.926, 17.144], [-5.131, 3.889, 17.162], [-5.833, 8.768, 17.172], [-7.964, 5.893, 17.179], [-3.056, 6.911, 17.182], [-2.023, 8.351, 18.933], [-3.761, 2.934, 18.936], [0.721, 6.376, 18.901], [-1.013, 0.96, 18.948], [-4.814, 10.295, 18.901], [-6.537, 4.892, 18.911], [-4.111, 5.394, 18.913], [-1.697, 5.887, 18.937], [-1.335, 3.422, 18.907], [1.077, 3.914, 18.886], [-6.902, 7.351, 18.919], [-4.456, 7.842, 18.952], [-0.651, 7.351, 20.699], [-5.156, 3.92, 20.72], [2.112, 5.385, 20.683], [-2.394, 1.947, 20.716], [-3.43, 9.321, 20.697], [-7.924, 5.865, 20.703], [-2.726, 4.4, 20.697], [-3.078, 6.858, 20.729], [0.035, 2.433, 20.69], [-0.3, 4.887, 20.699], [-5.509, 6.374, 20.694], [-5.863, 8.836, 20.703], [-2.042, 8.338, 22.476], [-3.76, 2.916, 22.505], [0.742, 6.356, 22.495], [-0.998, 0.956, 22.476], [-4.827, 10.311, 22.495], [-6.562, 4.906, 22.5], [-4.12, 5.386, 22.481], [-1.673, 5.86, 22.496], [-1.338, 3.408, 22.502], [1.072, 3.906, 22.484], [-6.902, 7.358, 22.499], [-4.488, 7.858, 22.496], [-0.635, 7.332, 24.26], [-5.169, 3.908, 24.234], [2.114, 5.381, 24.318], [-2.345, 1.896, 24.296], [-3.452, 9.336, 24.262], [-7.977, 5.9, 24.305], [-2.718, 4.388, 24.262], [-3.077, 6.863, 24.226], [0.037, 2.432, 24.313], [-0.262, 4.865, 24.306], [-5.524, 6.379, 24.264], [-5.894, 8.865, 24.303], [-2.046, 8.332, 25.974], [-3.758, 2.905, 25.984], [0.739, 6.347, 26.15], [-1.004, 0.967, 26.185], [-4.825, 10.316, 26.151], [-6.567, 4.904, 26.02], [-4.121, 5.384, 25.964], [-1.68, 5.864, 26.01], [-1.348, 3.423, 26.097], [1.072, 3.897, 26.195], [-6.893, 7.343, 26.105], [-4.482, 7.857, 25.993]]}}, {"contact_face": "(110)", "contact_strains_percent": [2.3, 1.9], "area_angstrom2": 73.6, "formula": "Al19As41Ge20In21Ni68", "electron_barrier_eV": 0.58, "hole_barrier_eV": 0.78, "interface_energy_J_per_m2": 1.0, "k_mesh": [4, 4, 1], "largest_force_eV_per_angstrom": 0.042, "relaxation_settled": true, "thickest_mixed_layer_angstrom": 0.0, "contact_atoms": 88, "contact_atoms_over_3.6_angstrom_from_the_semiconductors": 56, "structure_from_the_learned_potential": {"lattice_angstrom": [[4.156, 5.901, 0.0], [-8.311, 5.901, 0.0], [1.917, -0.085, 40.971]], "species": ["Ni", "Ni", "Ni", "Ni", "Ni", "Ni", "Ni", "Ni", "Ni", "Ge", "Ni", "Ge", "Ni", "Ni", "Ge", "Ge", "Ni", "Ni", "Ni", "Ni", "Ni", "Ni", "Ni", "Ni", "As", "As", "In", "In", "As", "As", "In", "Al", "As", "Al", "As", "Al", "As", "As", "As", "In", "As", "In", "In", "Al", "Al", "Al", "As", "As", "As", "As", "As", "As", "In", "In", "In", "Al", "As", "Al", "As", "Al", "As", "As", "As", "As", "In", "In", "In", "Al", "As", "Al", "As", "Al", "As", "As", "As", "As", "In", "In", "In", "Al", "As", "Al", "As", "Al", "As", "As", "As", "As", "In", "In", "In", "Al", "Al", "As", "As", "Al", "As", "In", "As", "As", "As", "In", "In", "As", "Al", "Ni", "Ni", "Ni", "Ni", "Ni", "Ni", "Ni", "Ni", "Ge", "Ni", "Ge", "Ge", "Ge", "Ni", "Ni", "Ni", "Ni", "Ni", "Ni", "Ni", "Ni", "Ni", "Ni", "Ni", "Ge", "Ge", "Ge", "Ge", "Ni", "Ni", "Ni", "Ni", "Ni", "Ni", "Ni", "Ni", "Ni", "Ni", "Ni", "Ni", "Ge", "Ge", "Ge", "Ge", "Ni", "Ni", "Ni", "Ni", "Ni", "Ni", "Ni", "Ni", "Ni", "Ni", "Ni", "Ni", "Ge", "Ge", "Ge", "Ge", "Ni", "Ni", "Ni", "Ni"], "cartesian_positions_angstrom": [[-1.498, 1.655, -17.863], [-3.615, 7.497, -17.788], [-7.784, 6.024, -17.809], [0.498, 4.489, -17.783], [-5.71, 4.544, -17.753], [-3.616, 3.046, -17.724], [-1.529, 5.998, -17.696], [-5.665, 8.97, -17.706], [2.509, 5.376, -16.717], [-3.533, 9.681, -16.656], [-3.675, 5.3, -16.599], [-1.537, 3.796, -16.538], [-1.562, 8.206, -16.488], [0.587, 2.309, -16.523], [0.454, 6.796, -16.471], [-5.759, 6.781, -16.496], [-1.592, 1.629, -15.465], [-3.729, 7.425, -15.343], [-7.897, 5.922, -15.345], [0.587, 4.573, -15.31], [-3.683, 3.228, -15.256], [-5.757, 4.638, -15.222], [-1.673, 5.842, -15.151], [-5.303, 9.388, -15.168], [2.439, 5.572, -14.282], [-3.799, 5.371, -14.087], [1.035, 2.234, -13.969], [-1.536, 8.167, -13.865], [-3.565, 10.215, -13.614], [-0.579, 4.768, -13.332], [-2.283, 2.722, -13.243], [-4.074, 6.062, -11.598], [-6.285, 7.259, -11.609], [-4.057, 11.61, -11.443], [-1.992, 7.387, -11.377], [-0.029, 5.905, -11.234], [2.136, 7.073, -11.207], [-4.117, 4.656, -9.479], [-4.181, 10.404, -9.316], [-6.25, 8.784, -9.43], [-0.006, 4.485, -9.259], [-2.03, 8.958, -9.306], [-2.11, 2.958, -9.284], [-4.138, 5.911, -7.303], [-4.164, 11.799, -7.268], [-0.001, 5.897, -7.241], [-6.232, 7.233, -7.302], [-2.057, 7.267, -7.29], [2.065, 7.235, -7.237], [-4.156, 4.554, -5.194], [-4.156, 10.455, -5.194], [0.0, 4.554, -5.194], [-2.078, 8.852, -5.194], [2.078, 2.951, -5.194], [-2.078, 2.951, -5.194], [-4.156, 5.901, -3.117], [-2.078, 7.249, -3.117], [4.156, 5.901, -3.117], [-6.233, 7.249, -3.117], [0.0, 5.901, -3.117], [2.078, 7.249, -3.117], [-4.156, 4.554, -1.039], [-4.156, 10.455, -1.039], [0.0, 4.554, -1.039], [-2.078, 8.852, -1.039], [2.078, 2.951, -1.039], [-2.078, 2.951, -1.039], [-4.156, 5.901, 1.039], [-2.078, 7.249, 1.039], [4.156, 5.901, 1.039], [-6.233, 7.249, 1.039], [0.0, 5.901, 1.039], [2.078, 7.249, 1.039], [-4.156, 4.554, 3.117], [-4.156, 10.455, 3.117], [0.0, 4.554, 3.117], [-2.078, 8.852, 3.117], [-6.233, 8.852, 3.117], [-2.078, 2.951, 3.117], [-4.156, 5.901, 5.194], [-2.078, 7.249, 5.194], [4.156, 5.901, 5.194], [-6.233, 7.249, 5.194], [0.0, 5.901, 5.194], [2.078, 7.249, 5.194], [-4.186, 4.481, 7.205], [0.012, 4.499, 7.216], [-4.152, 10.545, 7.386], [-6.179, 8.891, 7.256], [-2.141, 8.856, 7.251], [-2.082, 2.931, 7.302], [-4.236, 5.864, 9.202], [0.137, 5.874, 9.214], [-2.08, 7.053, 9.185], [-6.186, 7.344, 9.36], [-4.143, 11.924, 9.522], [2.022, 7.396, 9.503], [-2.366, 8.518, 11.289], [-4.718, 4.747, 11.345], [0.832, 4.824, 11.407], [-0.5, 2.709, 11.552], [-5.746, 8.046, 11.897], [0.592, 8.108, 11.965], [-3.889, 11.142, 12.042], [-1.671, 5.176, 12.34], [-5.972, 5.706, 13.163], [2.459, 4.58, 13.192], [0.34, 1.413, 13.275], [-3.774, 9.056, 13.284], [0.36, 5.957, 13.398], [-3.691, 4.556, 13.413], [-1.728, 7.336, 13.463], [-1.657, 2.997, 13.507], [-3.816, 6.718, 14.507], [-5.862, 8.145, 14.506], [2.428, 6.681, 14.591], [-1.678, 9.581, 14.578], [0.395, 3.728, 14.597], [0.364, 8.163, 14.643], [-3.827, 11.13, 14.628], [-1.674, 5.191, 14.741], [-5.841, 5.926, 15.709], [2.42, 4.452, 15.75], [-3.78, 8.875, 15.768], [0.368, 1.547, 15.771], [-3.788, 4.466, 15.838], [0.392, 5.958, 15.856], [-1.699, 7.416, 15.879], [-1.725, 2.978, 15.904], [-3.779, 11.101, 17.024], [0.372, 8.155, 17.088], [-5.859, 8.145, 16.999], [-1.707, 5.202, 17.126], [2.472, 6.659, 17.048], [-1.718, 9.638, 17.029], [0.365, 3.734, 17.048], [-3.789, 6.675, 17.006], [-5.864, 5.952, 18.218], [0.384, 1.513, 18.238], [-1.694, 2.968, 18.333], [-3.79, 4.472, 18.293], [-3.789, 8.882, 18.252], [2.456, 4.451, 18.237], [0.388, 5.941, 18.311], [-1.72, 7.419, 18.304], [-1.711, 9.632, 19.487], [2.45, 6.671, 19.522], [-3.788, 6.679, 19.5], [0.377, 3.727, 19.508], [-3.781, 11.098, 19.472], [0.36, 8.16, 19.533], [-5.863, 8.155, 19.483], [-1.695, 5.192, 19.54], [-3.78, 4.473, 20.755], [-5.853, 5.95, 20.698], [0.356, 1.521, 20.691], [-1.73, 2.971, 20.784], [-1.721, 7.412, 20.745], [-3.797, 8.886, 20.745], [2.437, 4.474, 20.718], [0.375, 5.966, 20.784], [0.374, 8.142, 21.998], [-3.781, 11.099, 21.892], [-1.709, 5.198, 21.972], [-5.845, 8.159, 21.951], [-1.712, 9.631, 21.924], [2.47, 6.653, 22.027], [-3.785, 6.68, 21.995], [0.342, 3.748, 21.955]]}, "structure_relaxed_in_r2scan": {"lattice_angstrom": [[4.156, 5.901, 0.0], [-8.311, 5.901, 0.0], [1.91, -0.087, 40.971]], "species": ["Ni", "Ni", "Ni", "Ni", "Ni", "Ni", "Ni", "Ni", "Ni", "Ge", "Ni", "Ge", "Ni", "Ni", "Ge", "Ge", "Ni", "Ni", "Ni", "Ni", "Ni", "Ni", "Ni", "Ni", "As", "As", "In", "In", "As", "As", "In", "Al", "As", "Al", "As", "Al", "As", "As", "As", "In", "As", "In", "In", "Al", "Al", "Al", "As", "As", "As", "As", "As", "As", "In", "In", "In", "Al", "As", "Al", "As", "Al", "As", "As", "As", "As", "In", "In", "In", "Al", "As", "Al", "As", "Al", "As", "As", "As", "As", "In", "In", "In", "Al", "As", "Al", "As", "Al", "As", "As", "As", "As", "In", "In", "In", "Al", "Al", "As", "As", "Al", "As", "In", "As", "As", "As", "In", "In", "As", "Al", "Ni", "Ni", "Ni", "Ni", "Ni", "Ni", "Ni", "Ni", "Ge", "Ni", "Ge", "Ge", "Ge", "Ni", "Ni", "Ni", "Ni", "Ni", "Ni", "Ni", "Ni", "Ni", "Ni", "Ni", "Ge", "Ge", "Ge", "Ge", "Ni", "Ni", "Ni", "Ni", "Ni", "Ni", "Ni", "Ni", "Ni", "Ni", "Ni", "Ni", "Ge", "Ge", "Ge", "Ge", "Ni", "Ni", "Ni", "Ni", "Ni", "Ni", "Ni", "Ni", "Ni", "Ni", "Ni", "Ni", "Ge", "Ge", "Ge", "Ge", "Ni", "Ni", "Ni", "Ni"], "cartesian_positions_angstrom": [[-1.477, 1.68, -17.869], [-3.625, 7.504, -17.789], [-7.783, 6.031, -17.83], [0.482, 4.475, -17.802], [-5.707, 4.55, -17.761], [-3.614, 3.051, -17.73], [-1.53, 6.013, -17.707], [-5.66, 8.986, -17.735], [2.472, 5.403, -16.74], [-3.531, 9.685, -16.656], [-3.665, 5.302, -16.604], [-1.559, 3.825, -16.549], [-1.571, 8.22, -16.496], [0.619, 2.313, -16.517], [0.442, 6.822, -16.449], [-5.747, 6.779, -16.505], [-1.564, 1.667, -15.486], [-3.724, 7.43, -15.339], [-7.919, 5.928, -15.372], [0.569, 4.546, -15.328], [-3.705, 3.236, -15.249], [-5.767, 4.642, -15.23], [-1.669, 5.884, -15.158], [-5.35, 9.409, -15.222], [2.402, 5.608, -14.312], [-3.809, 5.38, -14.091], [1.099, 2.192, -13.979], [-1.525, 8.173, -13.846], [-3.609, 10.199, -13.651], [-0.607, 4.799, -13.358], [-2.291, 2.723, -13.246], [-4.067, 6.036, -11.597], [-6.283, 7.228, -11.598], [-4.06, 11.585, -11.458], [-2.001, 7.38, -11.363], [-0.035, 5.905, -11.239], [2.139, 7.058, -11.209], [-4.114, 4.644, -9.462], [-4.185, 10.393, -9.314], [-6.255, 8.77, -9.436], [-0.001, 4.481, -9.262], [-2.029, 8.948, -9.295], [-2.105, 2.944, -9.296], [-4.137, 5.908, -7.305], [-4.166, 11.798, -7.274], [0.003, 5.894, -7.246], [-6.232, 7.235, -7.298], [-2.055, 7.265, -7.28], [2.066, 7.241, -7.235], [-4.156, 4.554, -5.194], [-4.156, 10.455, -5.194], [0.0, 4.554, -5.194], [-2.078, 8.852, -5.194], [2.078, 2.951, -5.194], [-2.078, 2.951, -5.194], [-4.156, 5.901, -3.117], [-2.078, 7.249, -3.117], [4.156, 5.901, -3.117], [-6.233, 7.249, -3.117], [0.0, 5.901, -3.117], [2.078, 7.249, -3.117], [-4.156, 4.554, -1.039], [-4.156, 10.455, -1.039], [0.0, 4.554, -1.039], [-2.078, 8.852, -1.039], [2.078, 2.951, -1.039], [-2.078, 2.951, -1.039], [-4.156, 5.901, 1.039], [-2.078, 7.249, 1.039], [4.156, 5.901, 1.039], [-6.233, 7.249, 1.039], [0.0, 5.901, 1.039], [2.078, 7.249, 1.039], [-4.156, 4.554, 3.117], [-4.156, 10.455, 3.117], [0.0, 4.554, 3.117], [-2.078, 8.852, 3.117], [-6.233, 8.852, 3.117], [-2.078, 2.951, 3.117], [-4.156, 5.901, 5.194], [-2.078, 7.249, 5.194], [4.156, 5.901, 5.194], [-6.233, 7.249, 5.194], [0.0, 5.901, 5.194], [2.078, 7.249, 5.194], [-4.192, 4.484, 7.203], [-0.003, 4.48, 7.192], [-4.154, 10.547, 7.382], [-6.181, 8.893, 7.247], [-2.145, 8.854, 7.25], [-2.097, 2.929, 7.296], [-4.252, 5.867, 9.206], [0.108, 5.846, 9.205], [-2.091, 7.047, 9.172], [-6.207, 7.35, 9.348], [-4.167, 11.948, 9.529], [1.97, 7.364, 9.455], [-2.343, 8.504, 11.297], [-4.745, 4.784, 11.37], [0.823, 4.846, 11.445], [-0.458, 2.715, 11.569], [-5.722, 8.037, 11.886], [0.634, 8.099, 11.955], [-3.931, 11.172, 12.045], [-1.664, 5.201, 12.397], [-5.988, 5.716, 13.154], [2.444, 4.564, 13.205], [0.363, 1.425, 13.295], [-3.784, 9.076, 13.259], [0.375, 5.973, 13.429], [-3.696, 4.543, 13.425], [-1.706, 7.352, 13.481], [-1.656, 3.004, 13.516], [-3.801, 6.726, 14.501], [-5.847, 8.132, 14.513], [2.438, 6.685, 14.605], [-1.681, 9.581, 14.568], [0.404, 3.73, 14.598], [0.365, 8.17, 14.656], [-3.824, 11.132, 14.622], [-1.668, 5.188, 14.768], [-5.839, 5.92, 15.703], [2.421, 4.449, 15.753], [-3.767, 8.882, 15.76], [0.38, 1.542, 15.79], [-3.791, 4.464, 15.846], [0.394, 5.968, 15.877], [-1.696, 7.416, 15.894], [-1.719, 2.971, 15.908], [-3.778, 11.102, 17.008], [0.373, 8.158, 17.087], [-5.855, 8.144, 16.987], [-1.711, 5.204, 17.136], [2.476, 6.657, 17.062], [-1.716, 9.637, 17.032], [0.365, 3.736, 17.045], [-3.793, 6.677, 17.004], [-5.865, 5.952, 18.208], [0.383, 1.518, 18.246], [-1.698, 2.974, 18.331], [-3.787, 4.474, 18.295], [-3.791, 8.881, 18.242], [2.455, 4.446, 18.231], [0.388, 5.941, 18.317], [-1.72, 7.414, 18.313], [-1.715, 9.633, 19.484], [2.45, 6.673, 19.529], [-3.788, 6.679, 19.494], [0.379, 3.726, 19.501], [-3.784, 11.098, 19.461], [0.36, 8.16, 19.53], [-5.859, 8.154, 19.48], [-1.694, 5.193, 19.55], [-3.78, 4.469, 20.752], [-5.856, 5.947, 20.682], [0.363, 1.522, 20.692], [-1.728, 2.962, 20.782], [-1.715, 7.414, 20.749], [-3.797, 8.889, 20.732], [2.435, 4.473, 20.709], [0.382, 5.968, 20.782], [0.374, 8.141, 22.005], [-3.782, 11.099, 21.884], [-1.713, 5.203, 21.983], [-5.839, 8.159, 21.949], [-1.709, 9.632, 21.921], [2.476, 6.647, 22.037], [-3.794, 6.683, 21.976], [0.335, 3.756, 21.939]]}}], "notes_on_the_results": {"notes": ["the search could add or remove atoms at the chemical potentials given, as if from a reservoir, and the interface energy includes what that gained; had the two crystals been their only source, with pure elements left over or the alloy's proportions shifted, the same cells would give 1.16 J/m², or less if those elements reacted in turn"]}, "run_times": ["structure search with the learned potential PET-MAD, 4 runs (119 to 249 atoms): 490 to 1,828 s each on 16 vCPUs (AMD EPYC).", "r²SCAN relaxation in our DFT code, 2 runs (169 to 186 atoms): 263 to 353 s each on 16 vCPUs (AMD EPYC).", "r²SCAN single point in our DFT code (186 atoms): 1,673 s on 60 vCPUs (Intel Xeon).", "r²SCAN single point in our DFT code (169 atoms): 224 s on 60 vCPUs (AMD EPYC)."]}